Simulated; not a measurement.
{"material": "amorphous Si₅₁B₃₁Al₁₈ oxide", "family": "silicate glasses and oxynitrides", "design": {"base": "Si", "second": "Al", "second_percent": 18, "third": "B", "third_percent": 31, "fourth": null, "fourth_percent": 0, "nitrogen": 0}, "nominal_atomic_percent": {"Al": 6.53, "B": 11.25, "O": 63.7, "Si": 18.51}, "method": "One cell of this glass, which learned potentials quenched from the melt and DFT then relaxed. One cell's values scatter about the glass's. Springs kept the hot anions from pairing. So fast a quench leaves more disorder than a real glass has, and the composition may really crystallise or unmix. VASP then calculated the cells in r²SCAN+rVV10 at one k-point, without spin. A learned potential proposes how the ions follow a strain or a field, and directions in which it slides are pinned. That can leave one cell's modulus a fifth too high. The moduli are Voigt's averages, an upper bound. Neighbours are counted within 1.32 times the cation's usual distance to its three nearest anions, and their means are over the cations. The mean bond length averages each kind of bond's median. The formation energy is from the elements' crystals and molecules, with no correction. The electrons' responses are plain r²SCAN's. The spectrum is of independent electrons on a finer mesh, with the empty bands raised by HSE06's shift. Tauc's line is fitted where α is 30,000 to 200,000 per cm, and no gap is given where it ends well below the cells' lowest transitions. The index is at 633 nm, from ε∞ in a finite field, with that spectrum's dispersion.", "check_against_measurements": {"summary": "Against measurements on dense films and bulk glasses of oxides and oxynitrides, this method's mean error, and its root-mean-square error in a change, were: density 1% low and 5% (45 cases); Young's modulus 18% low and 21% (29 cases); index 1% high and 3% (34 cases); dielectric constant κ 3% low and 37% (76 cases); Tauc gap 13% low and 23% (31 cases, and 1 with no value). Over amorphous materials of all sorts, they were 1% high and 2% for 50 bond lengths, and 1% high and 13% for 53 coordination numbers. No formation energy or thermal conductivity was compared.", "properties": {"density": {"bar": "met", "least_change_taken_as_resolved": "12%"}, "Young's modulus": {"bar": "missed, with an error in a change of 21% (23% among films), against a bar of 11% and 64% for predicting no change", "least_change_taken_as_resolved": "26%"}, "refractive index": {"bar": "missed, with an error in a change of 4.1% among films, against a bar of 3.5% and 19% for predicting no change", "least_change_taken_as_resolved": "7%"}, "dielectric constant κ": {"bar": "missed, with an error in a change of 37% (45% among films), against a bar of 15% and 90% for predicting no change", "least_change_taken_as_resolved": "45%"}, "Tauc gap": {"bar": "missed, with an error in a change of 23%, against a bar of 9% and 39% for predicting no change", "least_change_taken_as_resolved": "26%"}, "mean bond length": {"bar": "missed, with an error in a change of 2.7% among films, against a bar of 2% and 22% for predicting no change", "least_change_taken_as_resolved": "4%"}, "mean coordination number": {"bar": "missed, with an error in a change of 13% (15% among films), against a bar of 10% and 69% for predicting no change", "least_change_taken_as_resolved": "17%"}}}, "atoms_in_the_cell": {"Al": 7, "B": 11, "O": 63, "Si": 18}, "density_g_per_cm3": 2.166, "youngs_modulus_gpa": 49.913, "mean_coordination": 3.75, "mean_bond_length_angstrom": 1.599, "formation_energy_ev_per_atom": -2.865, "static_dielectric_constant": 3.948, "refractive_index": 1.477, "tauc_gap_ev": 7.185, "bulk_modulus_gpa": 39.111, "shear_modulus_gpa": 19.386, "electronic_dielectric_constant": 2.158, "hse06_gap_between_levels_at_gamma_ev": 6.485, "failures": [], "structure_from_the_learned_potential": {"cubic_cell_side_angstrom": 11.153, "positions_angstrom": {"Al": [[9.257, 4.902, 2.07], [6.86, 4.93, 0.111], [4.007, 0.529, 5.578], [9.693, 5.687, 10.596], [6.797, 0.454, 3.995], [7.408, 3.953, 8.658], [10.56, 3.679, 4.138]], "B": [[0.029, 3.331, 0.572], [3.781, 1.946, 8.325], [0.131, 9.633, 0.932], [2.532, 0.826, 10.127], [7.267, 5.163, 4.037], [1.012, 6.944, 9.517], [8.202, 9.687, 5.378], [0.246, 0.896, 1.507], [0.799, 5.878, 7.353], [0.146, 1.432, 7.08], [7.585, 10.185, 9.18]], "O": [[6.187, 10.162, 9.24], [8.037, 9.119, 9.964], [2.723, 1.474, 0.142], [1.437, 9.224, 1.089], [6.512, 5.871, 4.935], [7.618, 3.93, 1.34], [6.911, 3.819, 3.887], [8.334, 11.003, 8.425], [7.54, 8.636, 4.777], [3.752, 3.244, 8.722], [1.104, 0.804, 2.549], [2.927, 1.132, 4.428], [0.838, 2.762, 4.258], [1.412, 6.724, 8.218], [10.178, 4.277, 0.476], [4.039, 10.118, 6.212], [4.869, 3.846, 5.648], [3.566, 7.573, 1.254], [10.279, 8.734, 0.705], [2.31, 8.188, 5.861], [5.76, 6.066, 0.753], [7.207, 1.514, 2.698], [1.128, 6.589, 1.393], [1.301, 3.702, 0.244], [10.111, 0.812, 6.788], [8.097, 5.185, 9.975], [10.898, 2.086, 1.011], [1.973, 7.547, 10.284], [9.063, 9.42, 6.439], [5.73, 7.694, 2.83], [1.398, 5.666, 6.14], [8.087, 8.668, 2.237], [5.677, 1.305, 5.217], [6.125, 7.388, 9.304], [10.887, 10.929, 0.958], [10.817, 9.991, 8.338], [2.726, 2.848, 2.372], [3.456, 0.902, 9.095], [2.282, 9.521, 8.113], [4.187, 7.882, 7.673], [1.428, 0.076, 9.895], [1.753, 6.69, 3.841], [8.248, 5.703, 3.318], [9.299, 3.219, 2.955], [9.115, 6.448, 1.01], [4.084, 5.736, 9.389], [8.99, 3.526, 8.163], [8.053, 10.98, 5.009], [6.553, 2.941, 7.457], [10.815, 5.238, 7.686], [0.234, 2.758, 7.263], [6.017, 3.975, 9.927], [9.737, 3.987, 5.604], [3.902, 6.198, 5.319], [1.272, 0.663, 7.32], [10.463, 7.618, 3.015], [5.743, 8.682, 0.386], [6.068, 10.221, 3.281], [5.651, 5.725, 7.338], [10.892, 5.083, 3.028], [10.956, 6.594, 9.962], [4.219, 1.704, 7.023], [3.855, 3.878, 0.17]], "Si": [[2.052, 7.747, 0.729], [9.414, 7.908, 1.783], [3.23, 8.956, 6.944], [5.537, 2.557, 6.319], [6.828, 8.806, 3.303], [2.365, 6.679, 5.317], [10.162, 3.849, 7.135], [4.957, 6.722, 8.427], [7.686, 3.002, 2.718], [5.228, 5.421, 5.77], [5.181, 7.453, 1.324], [1.16, 10.597, 8.405], [2.659, 2.972, 0.776], [1.913, 1.893, 3.459], [6.425, 8.756, 10.107], [4.381, 4.22, 9.844], [9.571, 10.575, 7.449], [0.501, 6.517, 2.875]]}}, "structure_relaxed_by_dft": {"cubic_cell_side_angstrom": 11.178, "positions_angstrom": {"Al": [[9.27, 4.916, 2.066], [6.887, 4.951, 0.093], [4.011, 0.547, 5.613], [9.729, 5.694, 10.618], [6.785, 0.466, 3.987], [7.448, 3.935, 8.688], [10.577, 3.688, 4.136]], "B": [[0.04, 3.35, 0.592], [3.785, 1.972, 8.343], [0.14, 9.662, 0.945], [2.518, 0.836, 10.143], [7.271, 5.196, 4.024], [1.034, 6.934, 9.552], [8.206, 9.733, 5.37], [0.269, 0.909, 1.534], [0.851, 5.831, 7.394], [0.147, 1.41, 7.092], [7.603, 10.206, 9.218]], "O": [[6.196, 10.172, 9.265], [8.048, 9.131, 10.013], [2.701, 1.496, 0.13], [1.444, 9.236, 1.101], [6.526, 5.89, 4.942], [7.635, 3.948, 1.327], [6.909, 3.847, 3.869], [8.354, 11.034, 8.474], [7.557, 8.668, 4.768], [3.773, 3.27, 8.738], [1.137, 0.816, 2.57], [2.954, 1.173, 4.453], [0.849, 2.797, 4.241], [1.468, 6.672, 8.268], [10.204, 4.29, 0.484], [4.009, 10.151, 6.228], [4.888, 3.857, 5.655], [3.574, 7.568, 1.272], [10.302, 8.768, 0.72], [2.309, 8.179, 5.893], [5.79, 6.085, 0.742], [7.18, 1.534, 2.69], [1.133, 6.601, 1.413], [1.313, 3.727, 0.259], [10.125, 0.806, 6.806], [8.137, 5.175, 9.99], [10.946, 2.105, 1.045], [1.981, 7.561, 10.326], [9.039, 9.478, 6.456], [5.744, 7.708, 2.832], [1.447, 5.633, 6.174], [8.093, 8.681, 2.222], [5.692, 1.305, 5.239], [6.147, 7.402, 9.311], [10.935, 10.964, 0.981], [10.823, 10.01, 8.359], [2.765, 2.857, 2.373], [3.432, 0.929, 9.101], [2.264, 9.517, 8.139], [4.201, 7.92, 7.697], [1.423, 0.063, 9.916], [1.715, 6.7, 3.876], [8.254, 5.73, 3.3], [9.297, 3.233, 2.966], [9.14, 6.464, 0.998], [4.102, 5.764, 9.416], [9.018, 3.506, 8.168], [8.063, 11.021, 4.973], [6.566, 2.964, 7.479], [10.884, 5.195, 7.722], [0.244, 2.739, 7.273], [6.04, 4.0, 9.939], [9.776, 3.99, 5.615], [3.911, 6.209, 5.291], [1.268, 0.631, 7.327], [10.467, 7.627, 3.013], [5.736, 8.693, 0.379], [6.074, 10.242, 3.276], [5.627, 5.747, 7.338], [10.893, 5.094, 3.028], [10.988, 6.602, 9.984], [4.232, 1.725, 7.04], [3.875, 3.887, 0.164]], "Si": [[2.06, 7.757, 0.745], [9.429, 7.926, 1.774], [3.221, 8.973, 6.967], [5.555, 2.569, 6.335], [6.842, 8.827, 3.295], [2.369, 6.674, 5.335], [10.2, 3.834, 7.149], [4.964, 6.747, 8.438], [7.685, 3.017, 2.707], [5.234, 5.439, 5.769], [5.191, 7.461, 1.326], [1.148, 10.602, 8.43], [2.676, 2.987, 0.776], [1.941, 1.921, 3.472], [6.434, 8.765, 10.127], [4.401, 4.245, 9.863], [9.576, 10.606, 7.481], [0.485, 6.528, 2.886]]}}, "run_times": ["melt and quench on the learned potential PET-MAD-S 1.6, 6 runs (99 to 102 atoms): 4,440 to 6,508 s each on 4 vCPUs (AMD EPYC).", "r²SCAN+rVV10 relaxation in VASP, 6 runs (99 to 102 atoms): 203 to 612 s each on 16 vCPUs (Intel Xeon).", "r²SCAN response to a field in VASP, 4 runs (99 to 102 atoms): 686 to 1,611 s each on 16 vCPUs (AMD EPYC, Intel Xeon).", "r²SCAN response to a field in VASP (again, by damped steps, as the Born charges had missed their sum rule), 3 runs (99 to 102 atoms): 1,085 to 1,259 s each on 16 vCPUs (AMD EPYC, Intel Xeon).", "r²SCAN+rVV10 force constants in VASP, 4 runs (99 to 102 atoms): 457 to 504 s each on 16 vCPUs (AMD EPYC, Intel Xeon).", "r²SCAN+rVV10 elastic constants in VASP, 5 runs (99 to 102 atoms): 622 to 1,290 s each on 16 vCPUs (AMD EPYC, Intel Xeon).", "HSE06 levels in VASP, 4 runs (99 to 102 atoms): 102 to 225 s each on 16 vCPUs (AMD EPYC, Intel Xeon).", "r²SCAN optical spectrum in VASP, 4 runs (99 to 102 atoms): 324 to 579 s each on 16 vCPUs (AMD EPYC, Intel Xeon).", "r²SCAN+rVV10 elastic constants in VASP, with no result: 1,101 s on 16 vCPUs (AMD EPYC)."]}